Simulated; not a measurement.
{"formula": "BaMg2(AsO4)2", "space_group": "R-3", "property": "lattice thermal conductivity", "of": {"temperature_K": 300}, "method": {"name": "the phonons' Boltzmann equation with three-phonon, four-phonon and isotope scattering, and wave-like tunnelling between branches, on forces from r²SCAN", "program": "The DFT code, phono3py 4.13 and FourPhonon 1.3, with our own scripts for the force constants", "known_error": "In our test of r²SCAN near 300 K on 44 crystals that are bonded in three dimensions, it lay typically 13% above single crystals' measured values and 50% above polycrystals', and one in ten was off by a factor of 2."}, "notes": ["The crystal is taken as perfectly ordered, and any mixing of its elements on one kind of site, as in a solid solution, would usually lower the conductivity, and greatly if their masses differ widely.", "The conductivity is a mean over directions, for the perfect lattice as it is at 0 K, whether or not that survives to this temperature.", "The force constants were fitted to the forces in 108 randomly displaced supercells, with Born charges found by perturbation theory with r²SCAN.", "The strongest bonds set the cubic forces' share, which says little of a loosely held atom.", "The carriers' medians are weighted by the heat that each mode carries, and that of the free path needn't be the product of the other two. These medians follow whichever modes still carry the heat, so more scattering can raise them.", "The carriers' speed along a direction is only its part that way, and the figures that name no direction are of the mean.", "Branches are counted from the lowest at each wavevector.", "The phonons' mesh has 729 wavevectors, and a listed mode's share of the heat is that of all its equivalent wavevectors together. The modes nearest Γ also stand for the longer waves that the mesh misses, so their shares, and those of the lowest frequencies, depend on the mesh.", "Tunnelling between branches is in the conductivity, and is left out of the shares of the heat and of the medians.", "An element's sites are numbered in the order in which the structure lists them.", "Wavevectors q are in the reciprocal axes of the conventional cell.", "The remaining notes are on the crystal's structure and ground state.", "The gap in r²SCAN is typically 20 to 30% too narrow, by our tests."], "structure": {"cell": {"a": 5.004, "c": 23.409}, "sites": [["Ba", "3a", 0, 0, 0], ["Mg", "6c", 0, 0, 0.1702], ["As", "6c", 0, 0, 0.4262], ["O", "6c", 0, 0, 0.3553], ["O", "18f", 0.0047, 0.3499, 0.2171]], "relaxed_in": "r²SCAN", "starting_structure": "a calculated one, made by putting other elements into a structure from the Materials Project or the Crystallography Open Database and relaxing it with the learned potential PET-OMat"}, "values": {"conductivity_W_per_m_K": 3.4, "conductivity_by_axis_W_per_m_K": {"a": 4.2, "b": 4.2, "c": 1.6}, "isotopically_pure_conductivity_W_per_m_K": 3.4, "conductivity_in_100_nm_grains_W_per_m_K": 2.7, "conductivity_by_axis_within_one_100_nm_grain_W_per_m_K": {"a": 3.5, "b": 3.5, "c": 1.2}, "frequency_below_which_heat_is_carried_in_100_nm_grains_cm-1": {"50%": 108, "90%": 340}, "percent_of_heat_by_the_lowest_three_branches_in_100_nm_grains": 41, "lattice_thermal_diffusivity_mm2_per_s": 1.4, "isochoric_heat_capacity_MJ_per_m3_K": 2.32, "heat_carriers": {"median_free_path_nm": 11, "median_speed_km_per_s": 2.6, "median_lifetime_ps": 3.7, "percent_of_heat_capacity_that_carries_half_the_heat": 1.6}, "heat_carriers_along_the_best_direction": {"median_speed_km_per_s": 2.1, "median_lifetime_ps": 3.3, "percent_of_heat_capacity_that_carries_half_the_heat": 1.1}, "heat_carriers_along_the_worst_direction": {"median_speed_km_per_s": 1.5, "median_lifetime_ps": 8.9, "percent_of_heat_capacity_that_carries_half_the_heat": 0.26}, "frequency_below_which_heat_is_carried_cm-1": {"50%": 74, "90%": 309}, "percent_of_heat_by_frequency_cm-1": {"0 to 50": 30, "50 to 100": 28, "100 to 150": 15, "150 to 200": 7, "200 to 250": 4, "250 to 300": 5, "300 to 350": 4, "350 to 400": 2, "over 400": 5}, "percent_of_heat_by_branch": {"1": 19, "2": 15, "3": 18, "4": 4, "5": 9, "6": 9, "7 to 39": 27}, "modes_that_carry_the_most_heat": [{"branch": 3, "at": "q = (1/9, 0, 0)", "equivalent_wavevectors": 6, "frequency_cm-1": 52, "speed_km_per_s": 5.1, "lifetime_ps": 13, "percent_of_heat": 4.9}, {"branch": 2, "at": "q = (1/9, 0, 0)", "equivalent_wavevectors": 6, "frequency_cm-1": 32, "speed_km_per_s": 3.5, "lifetime_ps": 23, "percent_of_heat": 3.9}, {"branch": 3, "at": "q = (1/9, 0, 1/3)", "equivalent_wavevectors": 6, "frequency_cm-1": 54, "speed_km_per_s": 4.8, "lifetime_ps": 13, "percent_of_heat": 3.3}, {"branch": 2, "at": "q = (0, 1/9, 1/3)", "equivalent_wavevectors": 6, "frequency_cm-1": 32, "speed_km_per_s": 3.1, "lifetime_ps": 28, "percent_of_heat": 3.1}, {"branch": 1, "at": "q = (1/9, 0, 0)", "equivalent_wavevectors": 6, "frequency_cm-1": 26, "speed_km_per_s": 3.1, "lifetime_ps": 22, "percent_of_heat": 2.9}, {"branch": 1, "at": "q = (0, 1/9, 1/3)", "equivalent_wavevectors": 6, "frequency_cm-1": 26, "speed_km_per_s": 2.6, "lifetime_ps": 39, "percent_of_heat": 2.9}, {"branch": 3, "at": "q = (0, 0, 1/3)", "equivalent_wavevectors": 2, "frequency_cm-1": 17, "speed_km_per_s": 3.6, "lifetime_ps": 83, "percent_of_heat": 2.4}, {"branch": 3, "at": "q = (0, 1/9, 1/3)", "equivalent_wavevectors": 6, "frequency_cm-1": 56, "speed_km_per_s": 4.8, "lifetime_ps": 7.5, "percent_of_heat": 2.0}], "heat_capacity_weighted_anharmonic_linewidth_percent_of_frequency": 2.2, "cubic_forces_at_classical_thermal_displacements_percent_of_harmonic": 15, "four_phonon_percent_of_heat_carrying_phonons_scattering": 9, "tunnelling_percent_of_conductivity": 10}, "ground_state": {"method": "r²SCAN", "program": "dft", "energy_above_hull_meV_per_atom": 0, "magnetic_order": "none"}, "notes_on_the_results": {"notes": ["The conductivity would be 11% higher without four-phonon scattering, and 1% lower in the relaxation-time approximation.", "Our own correction for the longest sound waves, which phono3py's mesh samples poorly, gives 10% of the conductivity.", "The grains' walls are taken to scatter every phonon. The conductivity in grains includes 0.34 W/(m K) of tunnelling, which was calculated again with the walls' scattering added to the modes' widths. The values by axis within one grain include tunnelling.", "Tunnelling isn't calculated again for the mean values without four-phonon scattering and with one isotope of each element, but is held at 0.34 W/(m K).", "By the fitted force constants, the lowest optical mode at Γ is 79 cm⁻¹, moving the atoms mostly perpendicular to c, with 70% of its kinetic energy on Ba, 12% on O (11% on O2) and 12% on As; and the lowest mode of the waves that double the cell, at q = (0, 0, 3/2), is 57 cm⁻¹, moving the atoms mostly perpendicular to c, with 94% of its kinetic energy on Ba. A mode can be low because its atoms are heavy, so these shares needn't show which atom is held most loosely.", "A separate calculation of its harmonic spectrum, by frozen waves, found no imaginary mode at its own wavevectors."]}, "run_times": {"this_property": ["Drawing of randomly displaced supercells: 2 s on 4 vCPUs (AMD EPYC).", "r²SCAN single point, 56 runs: from 12 s (39 atoms, 6 k-points) to 30 s (65 atoms, 4 k-points) on 4 vCPUs (AMD EPYC), summing to 19 min.", "r²SCAN single point, 56 runs: from 6 s (52 atoms, 2×2×2 k-mesh) to 19 s (65 atoms, 2×2×2 k-mesh) on 16 vCPUs (AMD EPYC), summing to 10 min.", "r²SCAN DFPT permittivity and Born charges with their ground state (13 atoms, 64 k-points, further k-points of its own for the field's response): 11 s on 16 vCPUs (AMD EPYC).", "phono3py and FourPhonon, phonon Boltzmann transport with three-phonon scattering and randomly sampled four-phonon processes, after a fit of force constants to given forces (13 atoms, 729 three-phonon q-points): 5.8 min on 16 vCPUs (AMD EPYC).", "Together these used 5.6 vCPU-hours."]}}